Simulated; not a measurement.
{"formula": "Sc3SnB", "space_group": "Pm-3m", "property": "vacancy", "of": {"defect": "Sc vacancy", "charge": 0}, "method": {"name": "r²SCAN supercell, relaxed in a fixed cell", "program": "dft", "known_error": "In 25 pure metals the vacancy's energy was 0.3 eV from the measured one on average and up to 1.1 eV off; no alloy or metallic compound was checked, and of magnetic compounds only two oxides, whose O vacancies were 0.3 and 0.9 eV too high."}, "notes": ["It is in a supercell of 50 atoms that repeats every 10.4 Å.", "In the compound the chemical potential of Sc is at most its element's, and wherever it is lower, the vacancy costs less by as much.", "The values leave out spin–orbit coupling."], "caution": "The crystal's structure or ground state is in some doubt; see the notes after the results.", "structure": {"cell": {"a": 4.647}, "sites": [["Sc", "3c", 0, 0.5, 0.5], ["Sn", "1a", 0, 0, 0], ["B", "1b", 0.5, 0.5, 0.5]], "relaxed_in": "r²SCAN", "starting_structure": "a measured one from the Crystallography Open Database"}, "values": {"formation_energy_with_its_atom_put_in_its_element_eV": 4.06, "the_same_with_no_atom_moved_eV": 4.41, "element_as": "hcp Sc (space group P6_3/mmc, ferromagnetic in r²SCAN, unlike the real metal; the moments lower that metal by about 40 meV per Sc atom)", "change_of_net_moment_muB": 0.0}, "ground_state": {"method": "r²SCAN", "program": "dft", "energy_above_hull_meV_per_atom": 0, "magnetic_order": "none"}, "notes_on_the_results": {"notes": ["Relaxing moves the nearest atoms: 2 B by 0.06 Å outwards.", "A learned potential (PET-OMat) gave DFT its first guess, and found no other low minimum by pushing the atoms around this vacancy.", "The remaining notes are on the crystal's structure and ground state.", "Its volume ends 5% larger than in the measured structure from which it began, which is beyond the usual error."]}, "run_times": {"this_property": ["The learned potential PET-OMat, relaxations of a supercell with a vacancy (49 atoms, 1 defect position): 27 s on 16 vCPUs (AMD EPYC).", "r²SCAN relaxation in a fixed cell, 2 runs (18 k-points, 4 steps): 33 s (49 atoms) and 37 s (50 atoms) on 16 vCPUs (AMD EPYC).", "r²SCAN single point, 5 runs: from 20 s (5 atoms, 1,500 k-points) to 4.2 min (49 atoms, 150 k-points) on 16 vCPUs, summing to 6.4 min.", "r²SCAN single point (5 atoms, 180 k-points): 10 s on 4 vCPUs (AMD EPYC).", "Together these used 2.2 vCPU-hours.", "Its runs, timed or not, include those on the perfect crystal, but not any shared ones behind its element's energy."]}}